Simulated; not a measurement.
{"formula": "KGaSi", "space_group": "P-6m2", "property": "band gap under pressure", "method": {"name": "r²SCAN, from cells of slightly less and more volume with the shape and atoms relaxed, at 0 K", "program": "our DFT code", "known_error": "In our tests of r²SCAN on nine mostly stiff crystals without moments, the gap's dE/d ln V was on average 1.0 eV from the measured one and its dE/dP 7 meV per GPa, though a soft crystal's error per GPa can be many times that."}, "caution": "Some of these results are doubtful; see the notes after them.", "values": {"gap_slope_with_pressure_meV_per_GPa": -20.7, "gap_slope_with_log_volume_eV": 0.67, "least_direct_gap_slope_with_log_volume_eV": -0.02, "hydrostatic_bulk_modulus_GPa": 32.4}, "structure": {"cell": {"a": 4.147, "c": 5.444}, "sites": [["K", "1a", 0, 0, 0], ["Ga", "1d", "1/3", "2/3", 0.5], ["Si", "1f", "2/3", "1/3", 0.5]], "relaxed_in": "r²SCAN", "starting_structure": "a calculated one from the Alexandria database"}, "ground_state": {"method": "r²SCAN", "program": "our DFT code", "energy_above_hull_meV_per_atom": 0, "band_gap_eV": 0.33, "magnetic_order": "none"}, "repeats": [{"of": "a calculation under pressure", "report": ["This is VASP's calculation of the response to pressure, in r²SCAN, after the crystal was relaxed again.", "Under pressure: with 1% less and more volume (steps of 0.01 in ln V), and the shape and atoms relaxed, the pressure changes by +0.33 and −0.32 GPa, which is a bulk modulus of 32.3 GPa.", "The r²SCAN gap changes by −7 meV when squeezed and by +7 meV when stretched, so dE/d ln V is 0.69 eV and dE/dP is −21.3 meV per GPa.", "The least direct gap changes by 0 meV when squeezed and by 0 meV when stretched, so its dE/d ln V is −0.01 eV and its dE/dP is 0.3 meV per GPa.", "To allow for noise, this repeat takes a kink 1.5 times as large as a first run would. It may leave a strained cell's shape less fully relaxed, and doesn't refine its search for the band edges."], "run_times": {"this_calculation": ["The learned potential PET-OMat, finite-difference Hessian to precondition DFT's relaxation, 4 runs (3 atoms): 1 to 10 s each on 4 vCPUs (AMD EPYC), summing to 13 s."]}}], "notes_on_the_results": {"notes": ["With 1% less and more volume (steps of 0.01 in ln V), and the shape and atoms relaxed, the pressure changes by +0.33 and −0.32 GPa, which is a bulk modulus of 32.4 GPa. Each 1% of volume changes a by 0.20% and c by 0.60%.", "The r²SCAN gap changes by −7 meV when squeezed and by +7 meV when stretched, so dE/d ln V is 0.67 eV and dE/dP is −20.7 meV per GPa.", "The least direct gap changes by 0 meV when squeezed and by 0 meV when stretched, so its dE/d ln V is −0.02 eV and its dE/dP is 0.6 meV per GPa.", "A slope of under 1 eV in the volume is within the method's error, so even its sign is unsure.", "The remaining notes are on the crystal's structure and ground state.", "In r²SCAN, a gap as narrow as this crystal's is often half the real one, or less."]}, "run_times": {"this_property": ["Our DFT code, r²SCAN relaxation in a fixed cell, 5 runs (3 atoms, 567 k-points, 1 step): 10 s each on 4 vCPUs (Intel Xeon), summing to 50 s.", "Our DFT code, r²SCAN single point with band energies, 3 runs (3 atoms, 384 k-points, bands at 55 k-points): 9 to 13 s each on 4 vCPUs (Intel Xeon), summing to 34 s.", "Together these used 5.6 vCPU-minutes."]}}